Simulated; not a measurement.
{"subject": "Diffusion of Na along the Σ3 (112)[1-10] symmetric tilt boundary of Mo (bcc)", "series": ["Solutes and the host's own atoms diffusing along the Σ3 (112)[1-10] symmetric tilt boundary of Mo (bcc), in which the moving element changes", "Diffusion of Na along grain boundaries of Mo (bcc), in which the boundary changes", "Diffusion of Na along the Σ3 (112)[1-10] symmetric tilt boundary of metals, in which the host changes"], "method": "Plane-wave PAW r²SCAN, at a cutoff of 450 eV, with no spin–orbit coupling, zero-point energy, tunnelling or entropy. The periodic cell has 120 sites and one defect, 8.9 Å from its images. Its size is fixed, as are the atoms at its second boundary, 12.9 Å away. The perfect crystal's cell has 128 sites, and meshes that are about as dense. A learned potential proposed the defect's forms and the hops between them, some of several atoms at once, within about 4.5 Å of the boundary. An optimiser of ours then relaxed on r²SCAN's forces the forms that might be lowest, and the forms and saddles of the lowest routes, aiming at 0.03 eV/Å, on 6 k-points and with a Gaussian smearing of 0.25 eV. Those runs had no spin. Hops in which atoms pass from site to site in a ring round the cell were left out. Each relaxed hop was traced from end to end, in steps that move no atom by more than about 1 Å, so a short one may have no points but its ends and its top. No frequencies were calculated. Each energy is a single point on 30 k-points, with a search for lower electronic states, extrapolated from a smearing of 0.15 eV. There the program solves a few k-points and interpolates to the rest, and the search's trials take a coarser mesh. The other methods are such single points on r²SCAN's deciding structures, on 30 k-points, scaled to their own volume of Mo: PBEsol (300 eV, lengths × 0.9932) and RPBE (300 eV, lengths × 1.008). Lengths, charges and moments are r²SCAN's. A route is a chain of hops that carries Na on without end, at least partly along the named direction, and its migration barrier is its highest point over that defect's lowest form. A guest and its vacancy or extra atom travel together, within about half the cell's width, so routes on which they part are left out. Each activation energy counts from the lowest state in its own cell, so where the boundary binds the mover it can have a higher one than the crystal and still carry more. An activation energy adds the cost of forming that defect from the lowest state of Na in the same cell, with the host's atoms taken from or given to the perfect crystal.", "known_errors": "In random cases without a gap, a second search, twice as hard and on another potential, changed the easiest direction's value by 0.03 eV on average (2% of the mean value), and by over 0.1 eV in 4 of 32, and the other direction's by 0.02 eV on average (1% of the mean value), and by over 0.1 eV in 3 of 32. In tests, mostly of metals' grain boundaries, a new search in a cell of about twice the area changed the easiest direction's value by 0.15 eV on average (8% of the mean value), and by over 0.1 eV in 7 of 12, and the other direction's by 0.13 eV on average (6% of the mean value), and by over 0.1 eV in 3 of 11. One ordered boundary or interface at 0 K isn't a real one, which is more disordered and has many routes.", "lab_check": "This sort missed its lab check, of activation energies in metals. Differences between guests in one metal were off by 0.41 eV, or 148% of their measured size. Differences between metals' self-diffusion were off by 0.50 eV, or 54% of their measured size. Most guests' measurements are of the triple product, which includes segregation, and were compared with the route's top over the guest in the perfect crystal. The median of three of our higher-energy boundaries stood for a polycrystal. Each was taken in its easiest direction, though a real polycrystal needs the harder ones too.", "clean_boundary": {"method": "r²SCAN", "crystal": "bcc", "sigma": 3, "disorientation_deg": 60.0, "energy_J_m2": 0.627, "excess_volume_A": 0.07, "work_of_separation_J_m2": 5.64, "roomiest_hole_radius_A": 1.95, "roomiest_hole_radius_in_the_bulk_A": 1.76, "repeat_in_coincidence_cells": 1, "found_by": "A search of 3,682 trials on interatomic potentials, ranked by the learned PET-MAD, varied the grains' slide, the boundary's number of atoms and its repeat, at the crystal's composition. r²SCAN relaxed the lowest candidates, and this is the lowest of those that ended soundly, or the simplest that ties with it."}, "in_the_perfect_crystal": [{"defect": "Na on a site", "searched": {"PET-MAD": {"starts": 5, "forms": 1}, "r²SCAN": {"forms": 1}}, "forms": [{"form": "A", "Na": {"neighbours_A": {"Mo": [2.78, 2.78, 2.78, 2.78, 2.78, 2.78, 2.78, 2.78, 3.14, 3.14, 3.14, 3.14, 3.14, 3.14]}, "next_atom_beyond_those_A": 4.46, "Voronoi_volume_A3": 16.3, "from_the_nearest_Mo_site_A": 0.0, "Bader_charge_e": 0.71}, "over_the_lowest_form_eV": {"r²SCAN": 0.0}}], "lowest_form_over_the_lowest_state_of_Na_here_eV": {"r²SCAN": 0.0, "PBEsol": 0.0, "RPBE": 0.0}}, {"defect": "Na in place of Mo, with one Mo vacancy", "searched": {"PET-MAD": {"starts": 25, "forms": 6, "paths": 14}, "r²SCAN": {"forms": 4, "paths": 2}}, "forms": [{"form": "A", "Na": {"neighbours_A": {"Mo": [2.74, 2.74, 2.74, 2.87, 2.88, 2.88, 3.0, 3.0, 3.0, 3.05, 3.32, 3.32, 3.32]}, "next_atom_beyond_those_A": 4.15, "Voronoi_volume_A3": 18.8, "from_the_nearest_Mo_site_A": 0.33, "Bader_charge_e": 0.71}, "emptiest_Mo_site_before_it_was_emptied": {"neighbours_A": {"Mo": [2.73, 2.73, 2.73, 2.73, 2.73, 2.73, 2.73, 2.73, 3.15, 3.15, 3.15, 3.15, 3.15, 3.15]}, "next_atom_beyond_those_A": 4.46, "Voronoi_volume_A3": 15.6}, "nearest_atom_to_that_site_now_A": 2.4, "Na_to_that_A": 2.4, "over_the_lowest_form_eV": {"r²SCAN": 0.0}}, {"form": "B", "Na": {"neighbours_A": {"Mo": [2.78, 2.78, 2.78, 2.78, 2.78, 2.79, 2.79, 2.79, 3.13, 3.13, 3.13, 3.13, 3.14, 3.14]}, "next_atom_beyond_those_A": 4.45, "Voronoi_volume_A3": 16.3, "from_the_nearest_Mo_site_A": 0.01, "Bader_charge_e": 0.71}, "emptiest_Mo_site_before_it_was_emptied": {"neighbours_A": {"Mo": [2.73, 2.73, 2.73, 2.73, 2.73, 2.73, 2.73, 2.73, 3.15, 3.15, 3.15, 3.15, 3.15, 3.15]}, "next_atom_beyond_those_A": 4.46, "Voronoi_volume_A3": 15.6}, "nearest_atom_to_that_site_now_A": 2.67, "Na_to_that_A": 4.44, "over_the_lowest_form_eV": {"r²SCAN": 0.38}}], "lowest_form_over_the_lowest_state_of_Na_here_eV": {"r²SCAN": 2.74, "PBEsol": 2.69, "RPBE": 2.45}, "main_hops": [{"hop": 1, "between_forms": ["A", "A"], "atoms_that_move_A": [["Na", 2.07]], "Na_at_the_top": {"neighbours_A": {"Mo": [2.73, 2.73, 2.73, 2.73, 2.73, 2.73]}, "next_atom_beyond_those_A": 3.39, "Voronoi_volume_A3": 20.2, "Bader_charge_e": 0.72}, "top_over_its_two_ends_eV": {"r²SCAN": [0.3, 0.3]}, "top_over_the_lowest_form_eV": {"r²SCAN": 0.3}}, {"hop": 2, "between_forms": ["A", "B"], "atoms_that_move_A": [["Mo", 2.65]], "Mo_at_the_top": {"neighbours_A": {"Mo": [2.65, 2.66, 2.66, 2.71, 2.71, 2.73]}, "next_atom_beyond_those_A": 3.08, "Voronoi_volume_A3": 19.2, "Bader_charge_e": 0.05}, "top_over_its_two_ends_eV": {"r²SCAN": [1.41, 1.02]}, "top_over_the_lowest_form_eV": {"r²SCAN": 1.41}}], "lowest_route_in_any_direction": {"hops_in_a_repeat": 7, "repeat_A": 2.74, "highest_hop": 2, "migration_barrier_eV": {"r²SCAN": 1.41, "PBEsol": 1.32, "RPBE": 1.27}}}, {"defect": "Na as an interstitial, or on a site beside an interstitial Mo atom", "not_calculated": "The learned potential put this defect's forms, and any routes that it found, over 1 eV above another's."}], "at_the_boundary": [{"defect": "Na on a site", "searched": {"PET-MAD": {"starts": 20, "forms": 4}, "r²SCAN": {"forms": 3}}, "forms": [{"form": "A", "Na": {"height_A": 1.31, "neighbours_A": {"Mo": [2.7, 2.77, 2.77, 2.77, 2.8, 2.83, 2.85, 2.85, 3.11, 3.12, 3.13, 3.17, 3.17]}, "next_atom_beyond_those_A": 3.75, "Voronoi_volume_A3": 16.7, "from_the_nearest_Mo_site_A": 0.07, "Bader_charge_e": 0.71}, "over_the_lowest_form_eV": {"r²SCAN": 0.0}}], "lowest_form_over_the_lowest_state_of_Na_here_eV": {"r²SCAN": 0.0, "PBEsol": 0.0, "RPBE": 0.0}}, {"defect": "Na in place of Mo, with one Mo vacancy", "searched": {"PET-MAD": {"starts": 111, "forms": 89, "paths": 243}, "r²SCAN": {"forms": 11, "paths": 11, "further_tops_looked_at": 8}}, "forms": [{"form": "A", "Na": {"height_A": 0.72, "neighbours_A": {"Mo": [2.71, 2.72, 2.83, 2.91, 2.98, 2.98, 3.04, 3.04, 3.27, 3.36]}, "next_atom_beyond_those_A": 3.43, "Voronoi_volume_A3": 20.3, "from_the_nearest_Mo_site_A": 0.64, "Bader_charge_e": 0.73}, "emptiest_Mo_site_before_it_was_emptied": {"height_A": 1.36, "neighbours_A": {"Mo": [2.69, 2.71, 2.71, 2.72, 2.73, 2.73, 2.77, 2.77, 3.13, 3.14, 3.14, 3.17, 3.17]}, "next_atom_beyond_those_A": 3.85, "Voronoi_volume_A3": 15.9}, "nearest_atom_to_that_site_now_A": 2.08, "Na_to_that_A": 2.08, "over_the_lowest_form_eV": {"r²SCAN": 0.0}}, {"form": "B", "Na": {"height_A": 1.29, "neighbours_A": {"Mo": [2.7, 2.7, 2.71, 2.91, 2.92, 2.93, 2.99, 3.02, 3.02, 3.27, 3.33, 3.51, 3.51]}, "next_atom_beyond_those_A": 3.96, "Voronoi_volume_A3": 19.3, "from_the_nearest_Mo_site_A": 0.59, "Bader_charge_e": 0.72}, "emptiest_Mo_site_before_it_was_emptied": {"height_A": 1.36, "neighbours_A": {"Mo": [2.69, 2.71, 2.71, 2.72, 2.73, 2.73, 2.77, 2.77, 3.13, 3.14, 3.14, 3.17, 3.17]}, "next_atom_beyond_those_A": 3.85, "Voronoi_volume_A3": 15.9}, "nearest_atom_to_that_site_now_A": 2.15, "Na_to_that_A": 2.15, "over_the_lowest_form_eV": {"r²SCAN": 0.09}}, {"form": "C", "Na": {"height_A": 1.3, "neighbours_A": {"Mo": [2.72, 2.73, 2.77, 2.78, 2.92, 2.92, 2.96, 2.96, 3.15, 3.38, 3.41, 3.41, 3.41]}, "next_atom_beyond_those_A": 4.08, "Voronoi_volume_A3": 19.3, "from_the_nearest_Mo_site_A": 0.43, "Bader_charge_e": 0.72}, "emptiest_Mo_site_before_it_was_emptied": {"height_A": 1.36, "neighbours_A": {"Mo": [2.69, 2.71, 2.71, 2.72, 2.73, 2.73, 2.77, 2.77, 3.13, 3.14, 3.14, 3.17, 3.17]}, "next_atom_beyond_those_A": 3.85, "Voronoi_volume_A3": 15.9}, "nearest_atom_to_that_site_now_A": 2.3, "Na_to_that_A": 2.3, "over_the_lowest_form_eV": {"r²SCAN": 0.13}}, {"form": "D", "Na": {"height_A": 2.41, "neighbours_A": {"Mo": [2.72, 2.74, 2.75, 2.86, 2.89, 2.89, 2.97, 3.0, 3.02, 3.11, 3.32, 3.34, 3.36]}, "next_atom_beyond_those_A": 4.06, "Voronoi_volume_A3": 18.9, "from_the_nearest_Mo_site_A": 0.38, "Bader_charge_e": 0.71}, "emptiest_Mo_site_before_it_was_emptied": {"height_A": 1.36, "neighbours_A": {"Mo": [2.69, 2.71, 2.71, 2.72, 2.73, 2.73, 2.77, 2.77, 3.13, 3.14, 3.14, 3.17, 3.17]}, "next_atom_beyond_those_A": 3.85, "Voronoi_volume_A3": 15.9}, "nearest_atom_to_that_site_now_A": 2.34, "Na_to_that_A": 2.34, "over_the_lowest_form_eV": {"r²SCAN": 0.34}}, {"form": "E", "Na": {"height_A": 1.5, "neighbours_A": {"Mo": [2.72, 2.76, 2.81, 2.85, 2.92, 2.92, 2.93, 2.95, 2.98, 3.22, 3.34]}, "next_atom_beyond_those_A": 3.46, "Voronoi_volume_A3": 19.3, "from_the_nearest_Mo_site_A": 0.46, "Bader_charge_e": 0.71}, "emptiest_Mo_site_before_it_was_emptied": {"height_A": 2.61, "neighbours_A": {"Mo": [2.71, 2.71, 2.72, 2.73, 2.73, 2.73, 2.73, 2.76, 3.14, 3.14, 3.14, 3.14, 3.15, 3.19]}, "next_atom_beyond_those_A": 4.44, "Voronoi_volume_A3": 15.6}, "nearest_atom_to_that_site_now_A": 2.27, "Na_to_that_A": 2.27, "over_the_lowest_form_eV": {"r²SCAN": 0.41}}, {"form": "F", "Na": {"height_A": 1.3, "neighbours_A": {"Mo": [2.68, 2.76, 2.76, 2.76, 2.79, 2.84, 2.86, 2.86, 3.1, 3.11, 3.11, 3.17, 3.17]}, "next_atom_beyond_those_A": 3.67, "Voronoi_volume_A3": 16.6, "from_the_nearest_Mo_site_A": 0.12, "Bader_charge_e": 0.71}, "emptiest_Mo_site_before_it_was_emptied": {"height_A": 1.36, "neighbours_A": {"Mo": [2.69, 2.71, 2.71, 2.72, 2.73, 2.73, 2.77, 2.77, 3.13, 3.14, 3.14, 3.17, 3.17]}, "next_atom_beyond_those_A": 3.85, "Voronoi_volume_A3": 15.9}, "nearest_atom_to_that_site_now_A": 2.55, "Na_to_that_A": 3.88, "over_the_lowest_form_eV": {"r²SCAN": 0.68}}, {"form": "G", "Na": {"height_A": 2.6, "neighbours_A": {"Mo": [2.7, 2.71, 2.73, 2.89, 2.89, 2.89, 2.99, 3.0, 3.04, 3.07, 3.32, 3.32, 3.33]}, "next_atom_beyond_those_A": 4.1, "Voronoi_volume_A3": 18.8, "from_the_nearest_Mo_site_A": 0.33, "Bader_charge_e": 0.71}, "emptiest_Mo_site_before_it_was_emptied": {"height_A": 2.61, "neighbours_A": {"Mo": [2.71, 2.71, 2.72, 2.73, 2.73, 2.73, 2.73, 2.76, 3.14, 3.14, 3.14, 3.14, 3.15, 3.19]}, "next_atom_beyond_those_A": 4.44, "Voronoi_volume_A3": 15.6}, "nearest_atom_to_that_site_now_A": 2.4, "Na_to_that_A": 2.4, "over_the_lowest_form_eV": {"r²SCAN": 0.78}}, {"form": "H", "Na": {"height_A": 2.59, "neighbours_A": {"Mo": [2.75, 2.77, 2.78, 2.79, 2.8, 2.8, 2.8, 2.8, 3.11, 3.13, 3.13, 3.15, 3.15, 3.15]}, "next_atom_beyond_those_A": 4.43, "Voronoi_volume_A3": 16.3, "from_the_nearest_Mo_site_A": 0.03, "Bader_charge_e": 0.71}, "emptiest_Mo_site_before_it_was_emptied": {"height_A": 1.36, "neighbours_A": {"Mo": [2.69, 2.71, 2.71, 2.72, 2.73, 2.73, 2.77, 2.77, 3.13, 3.14, 3.14, 3.17, 3.17]}, "next_atom_beyond_those_A": 3.85, "Voronoi_volume_A3": 15.9}, "nearest_atom_to_that_site_now_A": 2.58, "Na_to_that_A": 4.42, "over_the_lowest_form_eV": {"r²SCAN": 0.84}}], "lowest_form_over_the_lowest_state_of_Na_here_eV": {"r²SCAN": 2.19, "PBEsol": 2.15, "RPBE": 1.91}, "main_hops": [{"hop": 1, "between_forms": ["B", "C"], "atoms_that_move_A": [["Na", 1.72]], "Na_at_the_top": {"height_A": 1.26, "neighbours_A": {"Mo": [2.73, 2.74, 2.74, 2.76, 2.77, 2.87, 2.96]}, "next_atom_beyond_those_A": 3.31, "Voronoi_volume_A3": 20.1, "Bader_charge_e": 0.72}, "top_over_its_two_ends_eV": {"r²SCAN": [0.11, 0.07]}, "top_over_the_lowest_form_eV": {"r²SCAN": 0.2}}, {"hop": 2, "between_forms": ["E", "D"], "atoms_that_move_A": [["Na", 1.9]], "Na_at_the_top": {"height_A": 1.92, "neighbours_A": {"Mo": [2.72, 2.73, 2.73, 2.74, 2.76, 2.78]}, "next_atom_beyond_those_A": 3.35, "Voronoi_volume_A3": 20.2, "Bader_charge_e": 0.72}, "top_over_its_two_ends_eV": {"r²SCAN": [0.17, 0.24]}, "top_over_the_lowest_form_eV": {"r²SCAN": 0.58}}, {"hop": 3, "between_forms": ["F", "C"], "atoms_that_move_A": [["Mo", 2.42]], "Mo_at_the_top": {"height_A": 0.04, "neighbours_A": {"Mo": [2.58, 2.58, 2.76, 2.76, 2.85, 3.18], "Na": [2.89]}, "next_atom_beyond_those_A": 3.24, "Voronoi_volume_A3": 19.8, "Bader_charge_e": 0.06}, "top_over_its_two_ends_eV": {"r²SCAN": [0.99, 1.54]}, "top_over_the_lowest_form_eV": {"r²SCAN": 1.67}}, {"hop": 4, "between_forms": ["H", "G"], "atoms_that_move_A": [["Mo", 2.57]], "Mo_at_the_top": {"height_A": 2.1, "neighbours_A": {"Mo": [2.62, 2.69, 2.69, 2.71, 2.73, 2.74]}, "next_atom_beyond_those_A": 3.08, "Voronoi_volume_A3": 18.9, "Bader_charge_e": 0.02}, "top_over_its_two_ends_eV": {"r²SCAN": [0.85, 0.91]}, "top_over_the_lowest_form_eV": {"r²SCAN": 1.69}}], "lowest_route_along_[1-10]": {"hops_in_a_repeat": 12, "repeat_A": {"[1-10]": 4.46, "[11-1]": 0.0}, "highest_hop": 4, "migration_barrier_eV": {"r²SCAN": 1.69, "PBEsol": 1.64, "RPBE": 1.59}}, "lowest_route_along_[11-1]": {"hops_in_a_repeat": 5, "repeat_A": {"[1-10]": 0.0, "[11-1]": 2.73}, "highest_hop": 3, "migration_barrier_eV": {"r²SCAN": 1.67, "PBEsol": 1.58, "RPBE": 1.56}}}, {"defect": "Na as an interstitial, or on a site beside an interstitial Mo atom", "not_calculated": "The learned potential put this defect's forms, and any routes that it found, over 1 eV above another's."}], "result": {"in the perfect crystal": {"carried_in_r²SCAN_by": "Na in place of Mo, with one Mo vacancy", "activation_energy_eV": {"r²SCAN": 4.15, "PBEsol": 4.02, "RPBE": 3.72}}, "along [1-10]": {"carried_in_r²SCAN_by": "Na in place of Mo, with one Mo vacancy", "activation_energy_eV": {"r²SCAN": 3.88, "PBEsol": 3.79, "RPBE": 3.5}}, "along [11-1]": {"carried_in_r²SCAN_by": "Na in place of Mo, with one Mo vacancy", "activation_energy_eV": {"r²SCAN": 3.86, "PBEsol": 3.73, "RPBE": 3.47}}, "segregation_energy_eV_negative_if_bound": {"r²SCAN": -0.17, "PBEsol": -0.1, "RPBE": -0.13}, "easiest_top_over_the_lowest_state_in_the_perfect_crystal_eV": {"r²SCAN": 3.69, "PBEsol": 3.62, "RPBE": 3.34}, "easiest_direction_less_the_perfect_crystal_eV": {"r²SCAN": -0.29, "PBEsol": -0.29, "RPBE": -0.25}, "agreement": "The methods agree on the sign. In r²SCAN, PBEsol and RPBE the activation energy is lower along the boundary. They span 0.04 eV, or 14% of the largest.", "with_the_segregation_energy_counted": {"about": "That difference plus the segregation energy is the change in the activation energy of the flux of Na, while it's dilute and in equilibrium with the perfect crystal. A strongly bound one soon fills its sites, and then gains less.", "easiest_direction_less_the_perfect_crystal_eV": {"r²SCAN": -0.46, "PBEsol": -0.39, "RPBE": -0.38}, "agreement": "The methods agree on the sign. In r²SCAN, PBEsol and RPBE that flux has a lower activation energy along the boundary. They span 0.08 eV, or 17% of the largest."}, "log10_rates": {"about": "The common logarithm of (kT/h) exp(−E/kT), per second, with that activation energy as E. The prefactor is assumed, and entropies and correlation are left out, so it may be off by a few powers of ten.", "at_100_C": {"easiest direction": {"r²SCAN": -39.2, "PBEsol": -37.5, "RPBE": -34.0, "spread": 5.2}, "perfect crystal": {"r²SCAN": -43.2, "PBEsol": -41.4, "RPBE": -37.4, "spread": 5.8}}, "at_400_C": {"easiest direction": {"r²SCAN": -15.8, "PBEsol": -14.8, "RPBE": -12.8, "spread": 3.0}, "perfect crystal": {"r²SCAN": -17.9, "PBEsol": -17.0, "RPBE": -14.7, "spread": 3.2}}}}, "structures": {"of": "Na in place of Mo, with one Mo vacancy, at the boundary, relaxed in r²SCAN", "cell_A": [[8.9117, 0.0, 0.0], [4.4559, 8.186, 0.0], [0.0, 0.0, 25.8702]], "boundary_at_z_A": 12.94, "symbols": "Mo Mo Mo Mo Mo Mo Mo Mo Mo Mo Mo Mo Mo Mo Mo Mo Mo Mo Mo Mo Mo Mo Mo Mo Mo Mo Mo Mo Mo Mo Mo Mo Mo Mo Mo Mo Mo Mo Mo Mo Mo Mo Mo Mo Mo Mo Mo Mo Mo Mo Mo Mo Mo Mo Mo Mo Mo Mo Mo Mo Mo Mo Mo Mo Mo Mo Mo Mo Mo Mo Mo Mo Mo Mo Mo Mo Mo Mo Mo Mo Mo Mo Mo Mo Mo Mo Mo Mo Mo Mo Mo Mo Mo Mo Mo Mo Mo Mo Mo Mo Mo Mo Mo Mo Mo Mo Mo Mo Mo Mo Mo Mo Mo Mo Mo Mo Mo Mo Na", "lowest_form_A": [[2.23, 0.47, 0.0], [0.0, 2.27, 1.36], [0.0, 2.27, 24.51], [6.68, 0.47, 0.0], [4.46, 2.27, 1.36], [4.46, 2.27, 24.51], [6.68, 3.2, 0.0], [4.46, 5.0, 1.36], [4.46, 5.0, 24.51], [6.68, 5.92, 0.0], [4.46, 7.73, 1.36], [4.46, 7.73, 24.51], [11.14, 3.2, 0.0], [8.91, 5.0, 1.36], [8.91, 5.0, 24.51], [11.14, 5.92, 0.0], [8.91, 7.73, 1.36], [8.91, 7.73, 24.51], [2.23, 1.37, 2.62], [-0.0, 0.45, 3.91], [2.22, 2.27, 5.19], [-0.0, 1.37, 6.48], [2.23, 0.47, 7.78], [-0.0, 2.26, 9.1], [2.22, 1.37, 10.34], [2.26, 2.31, 12.94], [2.2, 1.34, 15.52], [-0.01, 2.24, 16.78], [2.23, 0.46, 18.09], [-0.0, 1.36, 19.39], [2.22, 2.27, 20.68], [-0.0, 0.44, 21.96], [2.23, 1.37, 23.25], [6.68, 1.37, 2.62], [4.45, 0.45, 3.9], [6.68, 2.28, 5.19], [4.45, 1.37, 6.48], [6.68, 0.47, 7.78], [4.45, 2.28, 9.06], [6.67, 1.37, 10.34], [4.45, 0.46, 11.57], [6.63, 2.3, 12.94], [4.44, 0.44, 14.31], [6.69, 1.34, 15.51], [4.45, 2.27, 16.81], [6.68, 0.46, 18.09], [4.45, 1.36, 19.39], [6.68, 2.27, 20.68], [4.45, 0.45, 21.97], [6.68, 1.37, 23.25], [6.68, 4.1, 2.62], [4.45, 3.18, 3.9], [6.68, 5.01, 5.19], [4.45, 4.1, 6.49], [6.69, 3.2, 7.76], [4.45, 5.01, 9.05], [6.68, 4.09, 10.32], [4.45, 3.2, 11.58], [6.66, 4.99, 12.95], [4.44, 3.2, 14.29], [6.68, 4.07, 15.55], [4.45, 5.0, 16.82], [6.68, 3.18, 18.1], [4.45, 4.09, 19.38], [6.68, 5.0, 20.68], [4.45, 3.17, 21.97], [6.68, 4.1, 23.26], [6.68, 6.83, 2.62], [4.45, 5.91, 3.9], [6.68, 7.73, 5.19], [4.45, 6.84, 6.5], [6.68, 5.92, 7.77], [4.45, 7.74, 9.08], [6.64, 6.83, 10.35], [4.45, 5.86, 11.59], [6.84, 7.65, 12.97], [4.44, 5.94, 14.29], [6.65, 6.82, 15.53], [4.45, 7.74, 16.79], [6.68, 5.91, 18.1], [4.45, 6.83, 19.38], [6.68, 7.73, 20.68], [4.45, 5.9, 21.96], [6.68, 6.83, 23.26], [11.14, 4.1, 2.62], [8.91, 3.18, 3.91], [11.14, 5.01, 5.18], [8.91, 4.09, 6.49], [11.13, 3.2, 7.76], [8.91, 5.03, 9.04], [11.13, 4.09, 10.32], [8.9, 3.28, 11.58], [11.13, 5.0, 12.95], [8.9, 3.16, 14.29], [11.13, 4.07, 15.55], [8.91, 5.01, 16.82], [11.13, 3.18, 18.1], [8.91, 4.08, 19.38], [11.14, 5.0, 20.68], [8.91, 3.18, 21.96], [11.14, 4.1, 23.25], [11.14, 6.83, 2.62], [8.91, 5.91, 3.91], [11.14, 7.73, 5.19], [8.91, 6.83, 6.47], [11.14, 5.92, 7.77], [8.91, 7.74, 9.05], [11.17, 6.83, 10.35], [8.9, 5.92, 11.56], [10.97, 7.66, 12.97], [8.9, 5.87, 14.3], [11.16, 6.82, 15.54], [8.91, 7.72, 16.82], [11.14, 5.91, 18.1], [8.91, 6.82, 19.4], [11.14, 7.73, 20.68], [8.91, 5.9, 21.96], [11.14, 6.83, 23.26], [-0.01, 0.52, 12.21]], "top_of_the_easiest_route_A": [[2.23, 0.47, 0.0], [0.0, 2.27, 1.36], [0.0, 2.27, 24.51], [6.68, 0.47, 0.0], [4.46, 2.27, 1.36], [4.46, 2.27, 24.51], [6.68, 3.2, 0.0], [4.46, 5.0, 1.36], [4.46, 5.0, 24.51], [6.68, 5.92, 0.0], [4.46, 7.73, 1.36], [4.46, 7.73, 24.51], [11.14, 3.2, 0.0], [8.91, 5.0, 1.36], [8.91, 5.0, 24.51], [11.14, 5.92, 0.0], [8.91, 7.73, 1.36], [8.91, 7.73, 24.51], [2.23, 1.38, 2.62], [-0.0, 0.46, 3.91], [2.23, 2.29, 5.19], [-0.0, 1.39, 6.47], [2.23, 0.48, 7.77], [-0.0, 2.31, 9.07], [2.27, 1.39, 10.31], [2.24, 2.24, 12.93], [-0.0, 0.45, 14.33], [2.22, 1.33, 15.55], [-0.0, 2.28, 16.82], [2.22, 0.44, 18.1], [-0.0, 1.34, 19.38], [2.23, 2.26, 20.68], [-0.0, 0.44, 21.96], [2.23, 1.37, 23.26], [6.68, 1.38, 2.62], [4.45, 0.46, 3.91], [6.68, 2.29, 5.19], [4.45, 1.38, 6.49], [6.68, 0.48, 7.77], [4.45, 2.3, 9.05], [6.63, 1.39, 10.31], [4.45, 0.5, 11.56], [6.66, 2.24, 12.93], [4.45, 0.43, 14.3], [6.68, 1.33, 15.55], [4.45, 2.25, 16.82], [6.68, 0.44, 18.1], [4.45, 1.35, 19.39], [6.68, 2.26, 20.68], [4.45, 0.44, 21.97], [6.68, 1.37, 23.26], [6.68, 4.11, 2.62], [4.45, 3.18, 3.9], [6.68, 5.02, 5.19], [4.45, 4.12, 6.49], [6.69, 3.22, 7.76], [4.45, 5.03, 9.08], [6.64, 4.12, 10.35], [4.45, 3.26, 11.6], [6.72, 4.9, 12.96], [4.45, 3.18, 14.3], [6.65, 4.07, 15.53], [4.45, 4.99, 16.81], [6.68, 3.17, 18.1], [4.45, 4.09, 19.38], [6.68, 4.99, 20.68], [4.45, 3.17, 21.97], [6.68, 4.1, 23.26], [6.68, 6.84, 2.62], [4.45, 5.91, 3.91], [6.68, 7.74, 5.2], [4.45, 6.85, 6.49], [6.69, 5.94, 7.78], [4.45, 7.73, 9.0], [6.63, 6.82, 10.38], [4.45, 6.13, 12.97], [6.74, 7.67, 12.98], [6.65, 6.77, 15.52], [4.45, 7.69, 16.79], [6.68, 5.9, 18.09], [4.45, 6.81, 19.4], [6.68, 7.72, 20.69], [4.45, 5.89, 21.96], [6.68, 6.82, 23.25], [11.14, 4.11, 2.62], [8.91, 3.19, 3.91], [11.14, 5.02, 5.19], [8.91, 4.11, 6.48], [11.13, 3.22, 7.76], [8.91, 5.05, 9.06], [11.18, 4.12, 10.35], [8.9, 3.29, 11.57], [11.09, 4.9, 12.96], [8.9, 3.14, 14.29], [11.17, 4.07, 15.54], [8.91, 4.99, 16.82], [11.13, 3.17, 18.1], [8.91, 4.08, 19.4], [11.14, 4.99, 20.68], [8.91, 3.16, 21.96], [11.14, 4.1, 23.26], [11.14, 6.84, 2.62], [8.91, 5.92, 3.91], [11.14, 7.74, 5.2], [8.91, 6.84, 6.48], [11.13, 5.94, 7.78], [8.91, 7.74, 9.06], [11.18, 6.82, 10.38], [8.91, 5.93, 11.57], [11.07, 7.67, 12.97], [8.9, 5.87, 14.3], [11.16, 6.77, 15.52], [8.91, 7.71, 16.82], [11.14, 5.9, 18.1], [8.91, 6.8, 19.39], [11.14, 7.72, 20.68], [8.91, 5.9, 21.97], [11.14, 6.82, 23.25], [-0.0, 0.49, 11.6]]}, "run_times": ["search for forms and paths on the learned potential PET-MAD, 13 runs (119 to 129 atoms): 1 to 4,152 s each on 8 vCPUs (AMD EPYC 9755).", "search for forms and paths on the learned potential PET-MAD, 2 runs (119 to 121 atoms): 619 to 4,469 s each on 16 vCPUs (AMD EPYC 9755, Intel Xeon 6975P-C).", "force constants on the learned potential PET-MAD, from which DFT's optimiser starts, 10 runs (119 to 120 atoms): 34 to 135 s each on 8 vCPUs (AMD EPYC 9755).", "r²SCAN relaxations of forms, paths and saddles in the DFT code, 11 runs (119 to 120 atoms): 14 to 84 s each on one H100.", "r²SCAN single point, with a search for lower electronic states, in the DFT code, 18 runs (119 to 128 atoms): 36 to 52 s each on one H100.", "PBEsol stresses of the perfect crystal, for its lattice, in the DFT code (1 atoms): 5 s on 16 vCPUs (AMD EPYC).", "PBEsol single point, with a search for lower electronic states, in the DFT code, 7 runs (119 to 128 atoms): 20 to 25 s each on one H100.", "RPBE stresses of the perfect crystal, for its lattice, in the DFT code (1 atoms): 4 s on 16 vCPUs (AMD EPYC).", "RPBE single point, with a search for lower electronic states, in the DFT code, 7 runs (119 to 128 atoms): 17 to 26 s each on one H100.", "r²SCAN single point, with a search for lower electronic states, in the DFT code (120 atoms): 39 s on one H200.", "PBEsol single point, with a search for lower electronic states, in the DFT code (120 atoms): 22 s on one H200.", "RPBE single point, with a search for lower electronic states, in the DFT code (120 atoms): 23 s on one H200.", "r²SCAN relaxations of forms, paths and saddles in the DFT code, 6 runs (127 to 128 atoms): 508 to 1,719 s each on 8 vCPUs (AMD EPYC 9755).", "r²SCAN single point, with a search for lower electronic states, in the DFT code (128 atoms): 265 s on 16 vCPUs (AMD EPYC).", "PBEsol single point, with a search for lower electronic states, in the DFT code (128 atoms): 143 s on 16 vCPUs (AMD EPYC).", "RPBE single point, with a search for lower electronic states, in the DFT code (128 atoms): 108 s on 16 vCPUs (AMD EPYC)."]}